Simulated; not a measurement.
{"formula": "AsIO5", "space_group": "Cc", "property": "Bader charges", "method": {"name": "r²SCAN, with Bader's analysis of the density", "program": "our DFT code", "known_error": "In our tests on over 100 crystals, our DFT code's and VASP's mean charges of an element differed by 0.01 e in the median, and by about 0.3 e at most, in perchlorates, where our DFT code's match a calculation with all the electrons."}, "notes": ["Sites are numbered by element in the order of the structure's list, and are given only where an element's atoms differ by 0.05 e or more.", "A Bader charge is not an oxidation state: in a salt it's usually smaller, and in an alloy it also counts how the atoms share the space.", "Our own script averages the atoms' charges, and gives any maximum of the density on a bond between two like atoms of a non-metal or metalloid to those atoms.", "The values leave out spin–orbit coupling.", "The remaining notes are on the crystal's structure and ground state.", "The gap in r²SCAN is typically 20 to 30% too narrow, by our tests."], "structure": {"cell": {"a": 7.938, "b": 7.296, "c": 8.132, "beta": 115.31}, "sites": [["As", "4a", 0, 0.1388, 0], ["I", "4a", 0.2481, 0.2484, 0.7486], ["O", "4a", 0.0526, 0.3427, 0.5708], ["O", "4a", 0.1219, 0.2788, 0.925], ["O", "4a", 0.1533, 0.0196, 0.182], ["O", "4a", 0.3495, 0.4848, 0.3203], ["O", "4a", 0.3807, 0.2181, 0.5741]], "relaxed_in": "r²SCAN", "starting_structure": "a calculated one from the Alexandria database"}, "values": {"mean_charges_e": {"As": 2.86, "I": 2.81, "O": -1.13}, "charges_of_unlike_sites_e": {"O1": -1.04, "O2": -1.15, "O3": -1.17, "O4": -1.16, "O5": -1.15}, "mean_basin_volumes_Å3": {"As": 8.1, "I": 14.5, "O": 16.7}}, "ground_state": {"method": "r²SCAN", "program": "our DFT code", "energy_above_hull_meV_per_atom": 49, "magnetic_order": "none"}, "run_times": {"this_property": ["Our DFT code, r²SCAN single point with Bader charges (14 atoms, 192 k-points): 40 s on 4 vCPUs (Intel Xeon)."]}}